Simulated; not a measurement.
{"formula": "CuSnSbTe3", "space_group": "P2_1/m", "property": "Mössbauer parameters", "of": {"nucleus": "119Sn"}, "method": {"name": "r²SCAN+rVV10", "program": "dft", "known_error": "In our tests its isomer shifts missed 27 measured ones by 0.12 mm/s on average, and its splittings were typically a quarter off, and too large for tin(II)."}, "notes": ["The parameters are for atoms at rest. Velocities are for the γ ray of 23.87 keV. The splitting has the sign of eQVzz, for the excited level's tabulated quadrupole moment Q of −132 mb (Stone, IAEA, INDC(NDS)-0833, 2021).", "The isomer shift is against CaSnO₃ or SnO₂, from the density at the nucleus by a straight line that is fitted to the measured shifts of 27 sites. How well it ranks similar crystals hasn't been tested.", "Spin–orbit coupling is left out, which can move the gradients at and beside Sn, Sb and Te. In our tests it moved some heavy elements' by next to nothing, and Bi's in Bi₂Se₃ by over half.", "Where the asymmetry is near 1, the signs and Vzz's axis say little.", "The remaining notes are on the crystal's structure and ground state.", "r²SCAN+rVV10 puts Cu's and Ag's filled d levels too high, so such a compound's gap is typically 0.6 to 1.1 eV too narrow, and can close."], "values": {"sites": {"Sn": {"isomer_shift_mm_per_s": 3.33, "quadrupole_splitting_mm_per_s": 0.21, "Vzz_1e21_V_per_m2": -2.25, "asymmetry": 0.86, "Vzz_axis": "at 38° to its shortest bond (to Te)"}}}, "structure": {"cell": {"a": 8.983, "b": 4.278, "c": 9.496, "beta": 104.01}, "sites": [["Cu", "2e", 0.0713, 0.25, 0.025], ["Sn", "2e", 0.1652, 0.25, 0.6825], ["Sb", "2e", 0.6585, 0.25, 0.6641], ["Te", "2e", 0.0917, 0.25, 0.3549], ["Te", "2e", 0.5693, 0.25, 0.3154], ["Te", "2e", 0.7703, 0.25, 0.9824]], "relaxed_in": "r²SCAN+rVV10", "starting_structure": "a calculated one from the Alexandria database"}, "ground_state": {"method": "r²SCAN+rVV10", "program": "dft", "energy_above_hull_meV_per_atom": 57, "magnetic_order": "none"}, "notes_on_the_results": {"notes": ["At Sn, a coarser mesh of k-points changes the quadrupole splitting by 0.03 mm/s.", "By Löwdin's projections, Sn's valence shell holds 1.85 s and 2.03 p electrons, of which the p orbital along the axis of Vzz holds 0.68 electrons, and the two across it 0.67 each on average. These counts move charge from anions to cations, so they compare only between sites with like neighbours, and to about 0.03 electron. In our tests an imbalance of under 0.2 electron followed the gradient poorly. In a few test crystals an s electron was worth about +3.6 mm/s of shift, and a p electron −0.4."]}, "run_times": {"this_property": ["r²SCAN+rVV10 single point with electric field gradients, 2 runs (12 atoms): 26 s (560 k-points) and 40 s (252 k-points) on 16 vCPUs (Intel Xeon).", "r²SCAN+rVV10 single point (12 atoms, 252 k-points): 43 s on 16 vCPUs (Intel Xeon).", "Together these used 29 vCPU-minutes."]}}